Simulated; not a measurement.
{"material": "amorphous Hf₅₂Si₄₈ oxynitride with 47% N", "family": "amorphous high-κ oxides", "design": {"base": "Hf", "second": "Si", "second_percent": 48, "third": null, "third_percent": 0, "fourth": null, "fourth_percent": 0, "nitrogen": 47}, "nominal_atomic_percent": {"Hf": 19.85, "N": 29.06, "O": 32.77, "Si": 18.32}, "method": "One cell of this glass, which learned potentials quenched from the melt and DFT then relaxed. One cell's values scatter about the glass's. Springs kept the hot anions from pairing. So fast a quench leaves more disorder than a real glass has, and the composition may really crystallise or unmix. VASP then calculated the cells in r²SCAN+rVV10 at one k-point, without spin. A cell counts as relaxed if no force is over 0.15 eV/Å. A learned potential proposes how the ions follow a strain or a field, and directions in which it slides are pinned. That can leave one cell's modulus a fifth too high. The moduli are Voigt's averages, an upper bound. Neighbours are counted within 1.32 times the cation's usual distance to its three nearest anions, and their means are over the cations. The mean bond length averages each kind of bond's median. The formation energy is from the elements' crystals and molecules, whose runs had their own cutoff and k-meshes, with no correction. The electrons' responses are plain r²SCAN's. The spectrum is of independent electrons on a finer mesh, with the empty bands raised by HSE06's shift. Tauc's line is fitted where α is 30,000 to 200,000 per cm, and no gap is given where it ends well below the cells' lowest transitions. The index is at 633 nm, from ε∞ in a finite field, with that spectrum's dispersion.", "check_against_measurements": {"summary": "Against measurements on dense films and bulk glasses of oxides and oxynitrides, this method's mean error, and its root-mean-square error in a change, were: density 1% low and 5% (45 cases); Young's modulus 18% low and 21% (29 cases); index 1% high and 3% (34 cases); dielectric constant κ 3% low and 37% (76 cases); Tauc gap 13% low and 23% (31 cases, and 1 with no value). Over amorphous materials of all sorts, they were 1% high and 2% for 50 bond lengths, and 1% high and 13% for 53 coordination numbers. No formation energy or thermal conductivity was compared.", "properties": {"density": {"bar": "met", "least_change_taken_as_resolved": "12%"}, "Young's modulus": {"bar": "missed, with an error in a change of 21% (23% among films), against a bar of 11% and 64% for predicting no change", "least_change_taken_as_resolved": "26%"}, "refractive index": {"bar": "missed, with an error in a change of 4.1% among films, against a bar of 3.5% and 19% for predicting no change", "least_change_taken_as_resolved": "7%"}, "dielectric constant κ": {"bar": "missed, with an error in a change of 37% (45% among films), against a bar of 15% and 90% for predicting no change", "least_change_taken_as_resolved": "57%"}, "Tauc gap": {"bar": "missed, with an error in a change of 23%, against a bar of 9% and 39% for predicting no change", "least_change_taken_as_resolved": "26%"}, "mean bond length": {"bar": "missed, with an error in a change of 2.7% among films, against a bar of 2% and 22% for predicting no change", "least_change_taken_as_resolved": "4%"}, "mean coordination number": {"bar": "missed, with an error in a change of 13% (15% among films), against a bar of 10% and 69% for predicting no change", "least_change_taken_as_resolved": "17%"}}}, "atoms_in_the_cell": {"Hf": 19, "N": 28, "O": 32, "Si": 18}, "density_g_per_cm3": 6.329, "youngs_modulus_gpa": 129.813, "mean_coordination": 4.946, "mean_bond_length_angstrom": 1.959, "formation_energy_ev_per_atom": -2.353, "static_dielectric_constant": 11.942, "refractive_index": 2.066, "tauc_gap_ev": 3.81, "bulk_modulus_gpa": 103.298, "shear_modulus_gpa": 50.293, "electronic_dielectric_constant": 4.096, "hse06_gap_between_levels_at_gamma_ev": 3.706, "failures": [], "structure_from_the_learned_potential": {"cubic_cell_side_angstrom": 10.831, "positions_angstrom": {"Hf": [[4.947, 2.791, 5.503], [2.17, 2.524, 1.588], [2.492, 4.96, 7.201], [5.733, 3.252, 1.91], [6.21, 6.002, 10.064], [8.436, 3.512, 0.052], [8.912, 0.66, 8.705], [10.317, 3.743, 7.87], [0.36, 8.574, 0.588], [5.664, 10.554, 7.654], [9.949, 5.61, 5.421], [1.024, 10.745, 3.188], [8.289, 10.586, 5.669], [0.627, 0.286, 6.528], [1.958, 10.268, 9.265], [10.536, 8.392, 7.919], [1.5, 3.251, 4.522], [4.357, 0.528, 3.025], [9.622, 8.578, 3.192]], "N": [[10.717, 6.954, 4.008], [4.511, 1.282, 6.718], [2.686, 7.81, 5.251], [0.27, 6.366, 0.144], [5.693, 7.357, 4.705], [6.863, 9.367, 6.533], [3.407, 3.445, 8.465], [5.373, 2.159, 3.618], [4.147, 0.714, 9.292], [7.467, 1.094, 7.186], [2.541, 1.488, 3.462], [1.647, 9.427, 7.389], [0.113, 10.589, 10.252], [9.352, 7.833, 1.317], [3.28, 0.478, 1.086], [0.45, 9.569, 4.723], [8.698, 1.226, 0.147], [9.884, 3.908, 3.965], [4.359, 8.989, 6.829], [8.043, 8.984, 4.292], [8.969, 3.353, 6.28], [10.189, 10.319, 2.067], [0.214, 1.636, 4.985], [4.032, 2.906, 0.479], [5.93, 1.222, 0.86], [1.856, 9.159, 2.004], [0.727, 4.435, 6.168], [9.716, 10.197, 7.194]], "O": [[10.322, 3.861, 10.072], [7.792, 3.258, 2.181], [2.007, 4.152, 10.808], [5.398, 5.02, 2.907], [9.353, 4.938, 1.544], [6.491, 7.267, 2.093], [5.983, 7.895, 10.525], [7.042, 10.683, 9.495], [8.203, 3.041, 8.768], [3.25, 3.86, 5.544], [7.777, 5.614, 3.675], [6.337, 3.604, 6.64], [6.681, 6.067, 8.18], [4.302, 5.418, 10.117], [8.075, 6.908, 6.079], [0.353, 1.784, 1.326], [8.69, 7.878, 8.52], [1.05, 5.019, 8.637], [0.849, 8.343, 9.477], [4.416, 9.836, 4.236], [8.317, 5.797, 10.407], [6.533, 4.105, 0.099], [9.362, 5.566, 7.627], [7.224, 9.745, 1.168], [10.455, 1.738, 7.952], [4.713, 9.207, 1.663], [2.897, 6.803, 7.725], [1.807, 4.017, 2.771], [0.312, 7.248, 6.403], [8.428, 1.38, 4.456], [2.024, 1.136, 7.867], [3.089, 9.069, 10.388]], "Si": [[4.332, 8.493, 5.139], [9.518, 2.486, 4.9], [9.484, 6.342, 0.621], [6.135, 8.54, 1.151], [7.205, 0.28, 0.264], [0.976, 7.914, 4.948], [3.551, 1.76, 8.051], [10.22, 0.57, 0.745], [3.538, 4.013, 10.084], [7.624, 2.798, 7.171], [0.717, 4.987, 10.232], [8.116, 6.611, 7.728], [3.2, 9.563, 1.077], [2.849, 8.251, 6.981], [7.108, 8.136, 5.409], [4.429, 1.251, 0.05], [6.229, 6.321, 3.392], [8.681, 4.426, 2.933]]}}, "structure_relaxed_by_dft": {"cubic_cell_side_angstrom": 10.8, "positions_angstrom": {"Hf": [[4.918, 2.802, 5.463], [2.187, 2.525, 1.577], [2.482, 4.958, 7.168], [5.734, 3.238, 1.918], [6.173, 5.997, 10.041], [8.399, 3.507, 0.029], [8.899, 0.659, 8.697], [10.3, 3.721, 7.846], [0.368, 8.566, 0.599], [5.654, 10.529, 7.65], [9.9, 5.586, 5.409], [0.962, 10.791, 3.209], [8.273, 10.552, 5.656], [0.629, 0.278, 6.514], [1.96, 10.253, 9.254], [10.501, 8.347, 7.89], [1.492, 3.253, 4.48], [4.365, 0.501, 3.013], [9.58, 8.538, 3.165]], "N": [[10.682, 6.932, 3.984], [4.506, 1.286, 6.685], [2.683, 7.784, 5.24], [0.27, 6.352, 0.13], [5.68, 7.309, 4.714], [6.856, 9.335, 6.522], [3.413, 3.44, 8.426], [5.374, 2.125, 3.601], [4.139, 0.701, 9.258], [7.449, 1.085, 7.161], [2.546, 1.502, 3.455], [1.636, 9.405, 7.368], [0.105, 10.603, 10.211], [9.306, 7.817, 1.284], [3.248, 0.494, 1.061], [0.451, 9.545, 4.731], [8.67, 1.235, 0.159], [9.89, 3.878, 3.921], [4.352, 8.96, 6.829], [8.015, 8.936, 4.28], [8.945, 3.355, 6.24], [10.144, 10.263, 2.048], [0.201, 1.596, 4.93], [4.047, 2.901, 0.453], [5.902, 1.19, 0.896], [1.834, 9.173, 2.03], [0.717, 4.409, 6.154], [9.69, 10.159, 7.188]], "O": [[10.292, 3.84, 10.048], [7.779, 3.241, 2.164], [2.002, 4.119, 10.773], [5.387, 4.978, 2.931], [9.311, 4.935, 1.506], [6.442, 7.222, 2.081], [5.944, 7.896, 10.493], [7.016, 10.657, 9.483], [8.182, 3.02, 8.734], [3.231, 3.875, 5.51], [7.78, 5.594, 3.66], [6.313, 3.602, 6.604], [6.639, 6.047, 8.151], [4.264, 5.429, 10.091], [8.063, 6.873, 6.07], [0.369, 1.743, 1.401], [8.657, 7.861, 8.509], [1.062, 4.993, 8.609], [0.832, 8.355, 9.457], [4.455, 9.799, 4.248], [8.284, 5.782, 10.332], [6.503, 4.106, 0.092], [9.344, 5.543, 7.621], [7.224, 9.706, 1.181], [10.427, 1.722, 7.913], [4.704, 9.216, 1.68], [2.883, 6.787, 7.727], [1.819, 4.034, 2.741], [0.313, 7.206, 6.378], [8.368, 1.386, 4.431], [2.018, 1.141, 7.857], [3.075, 9.036, 10.378]], "Si": [[4.328, 8.453, 5.146], [9.486, 2.473, 4.862], [9.447, 6.335, 0.579], [6.113, 8.522, 1.159], [7.186, 0.282, 0.288], [0.974, 7.885, 4.925], [3.55, 1.757, 8.021], [10.178, 0.575, 0.756], [3.535, 4.004, 10.045], [7.602, 2.788, 7.128], [0.721, 4.967, 10.202], [8.088, 6.58, 7.724], [3.174, 9.549, 1.096], [2.841, 8.232, 6.979], [7.085, 8.1, 5.406], [4.425, 1.241, 0.046], [6.216, 6.287, 3.401], [8.684, 4.404, 2.907]]}}, "run_times": ["melt and quench on the learned potential PET-MAD-S 1.6 (with VASP's single points, to correct its pressure), 6 runs (97 to 102 atoms): 5,760 to 6,127 s each on 4 vCPUs (AMD EPYC).", "r²SCAN+rVV10 relaxation in VASP, 6 runs (97 to 102 atoms): 303 to 1,045 s each on 16 vCPUs (AMD EPYC, Intel Xeon).", "r²SCAN response to a field in VASP, 4 runs (97 to 102 atoms): 1,147 to 2,060 s each on 16 vCPUs (AMD EPYC, Intel Xeon).", "r²SCAN+rVV10 force constants in VASP, 4 runs (97 to 102 atoms): 508 to 687 s each on 16 vCPUs (AMD EPYC, Intel Xeon).", "r²SCAN+rVV10 elastic constants in VASP, 6 runs (97 to 102 atoms): 770 to 1,124 s each on 16 vCPUs (AMD EPYC, Intel Xeon).", "HSE06 levels in VASP, 4 runs (97 to 102 atoms): 144 to 186 s each on 16 vCPUs (AMD EPYC, Intel Xeon).", "r²SCAN optical spectrum in VASP, 4 runs (97 to 102 atoms): 379 to 738 s each on 16 vCPUs (AMD EPYC, Intel Xeon)."]}